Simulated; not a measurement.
{"material": "amorphous SiO₂/largely crystalline HfO₂ with an oxide layer of 75% Sc and 25% Be", "family": "dipole layers between amorphous silica and largely crystalline hafnia", "design": {"dopant": "Be", "codopant": "Sc", "share": 75}, "added_cations_1e14_per_cm2": {"Be": 1.81, "Sc": 5.44}, "method": "Learned potentials made this structure. NEP89 quenched the two films, and PET-MAD relaxed them, and then, with every mass set to 25 u, melted the middle of the stack at 5000 K, held it at 3200 K for 4.5 ps, cooled it to 1400 K in 9 ps and then to 100 K, and relaxed it. r²SCAN at 500 eV (PAW, Γ point, dipole correction) then relaxed it for up to 12 steps, towards 0.12 eV/Å. Atoms tagged 0 stayed where the potentials put them, and those tagged 2 moved as one body. The undoped stacks' and crystalline oxides' values were calculated beforehand in the DFT code, with the same PAW files. A threshold shift is the vacuum step of a blank, which is the same stack with a layer of HfO₂, less this stack's.", "check_against_measurements": "This method missed its check: for six elements, differences between mean shifts were 0.32 V off, where 0.25 was allowed and predicting no change gives 0.44. That supports a large change's direction, and not its size. The other quantities are unchecked. No measured shift was compared for Be. Measured with Sc alone, in other stacks: −0.05 V for a whole film of its oxide, with fixed charge taken out (Adachi et al., ECS Transactions 11(4), 157, 2007).", "limits": "There is no silicon channel, gate metal or fixed charge, and the layer was put at the interface by hand. The potentials have no explicit long-range electrostatics. PET-MAD's energies favour large dipoles more than r²SCAN's do, so it probably exaggerates differences between layers. The slab's free faces can set its gap. The melt's height is fixed by an assumed volume for each oxide, which the added thickness mostly repeats.", "note": "This is one small glass. Its step scatters from glass to glass by 0.6 to 1.2 V, depending on the layer, so only the mean of many is a prediction. A state's shares are as the DFT code divides it among the atoms, and another division would give other shares.", "zero_of_the_shifts": "The blank only adds HfO₂ to HfO₂, which should shift nothing, yet its vacuum step lies 0.26 ± 0.05 V from that of the stack with no layer, for an unknown cause. So the zero of these shifts is unsure by about that much, and those from the blank were mostly more negative than the measured ones. This layer's mean shift is negative from the blank and positive from the stack with no layer, so the calculation doesn't show which way it moves a threshold.", "threshold_shift_of_all_cells_V": {"mean": -0.103, "standard_error": 0.061, "cells": 128, "mean_from_the_stack_with_no_layer": 0.162}, "r2SCAN": {"vacuum_step_hafnia_less_silica_eV": -1.739, "slab_gap_eV": 4.088, "highest_filled_state_shares": {"O": 0.95, "Si": 0.02, "Hf": 0.0, "Be": 0.0, "Sc": 0.03}, "lowest_empty_state_shares": {"O": 0.25, "Si": 0.01, "Hf": 0.15, "Be": 0.0, "Sc": 0.59}, "threshold_shift_V": -0.037, "largest_force_left_eV_per_angstrom": 0.305, "dopants": {"Be": {"effective_coordination_number": 2.95, "oxygen_bond_angstrom": 1.521, "share_of_its_oxygens_on_Si": 0.5, "share_of_its_oxygens_on_Hf": 0.67}, "Sc": {"effective_coordination_number": 4.73, "oxygen_bond_angstrom": 2.07, "share_of_its_oxygens_on_Si": 0.52, "share_of_its_oxygens_on_Hf": 0.63}}, "Si_O_Si_bridges": 39, "oxygens_on_one_Si": 18, "O_O_bonds": 0}, "structure_from_the_learned_potentials": {"cell_angstrom": [10.5, 10.5, 29.0], "elements": "O O Si O Si Si Si O O O O Si O O O O O O O Si O Si O Si O Si Si O O Si O Si O O O O O Si O O Si O Si Si O O Si O O O O Si Si O O O Si O Si O O O O O O O O Si O Si Si O O O O O Hf O O Hf Hf Hf O O Hf O O O O O Hf O O Hf Hf Hf Hf O O O O O Hf O Hf O O O Hf O O O O O O O Hf Hf Hf Hf Hf O Hf Hf O O O O O O Hf O O Hf O O O Hf O O Hf O O O O O O O O Be Sc O O Sc Sc O O Sc O O Sc Be Sc", "tags": "1010111001001001011010101001001001000011101110100000010011100111011000101121211111112112222112121211112112212112222211111121211111112111122111111111111111111111111", "positions_angstrom": [[3.561, 1.405, 10.141], [4.858, 1.587, 7.743], [5.102, 7.011, 9.638], [4.294, 5.002, 6.822], [8.718, 1.724, 13.872], [3.42, 0.557, 11.501], [1.291, 9.146, 12.261], [9.667, 4.363, 6.226], [8.791, 8.791, 8.369], [1.934, 10.39, 11.467], [9.619, 6.216, 7.889], [8.195, 3.984, 6.847], [4.551, 6.161, 10.85], [8.882, 0.385, 5.275], [7.023, 5.058, 6.49], [8.017, 5.228, 10.535], [2.601, 3.229, 6.01], [4.49, 9.86, 11.531], [8.363, 2.606, 10.791], [2.325, 1.642, 6.111], [2.208, 7.832, 12.448], [7.65, 1.052, 6.12], [6.65, 4.756, 12.947], [9.894, 7.629, 8.626], [7.534, 6.266, 15.123], [5.708, 5.776, 7.078], [1.197, 8.036, 6.35], [10.148, 5.225, 12.069], [0.794, 8.129, 7.947], [0.125, 5.529, 6.795], [6.038, 8.244, 10.276], [8.999, 10.402, 8.375], [2.305, 1.253, 7.714], [3.285, 4.294, 15.34], [0.942, 1.291, 5.368], [7.701, 0.554, 7.672], [5.988, 5.991, 8.666], [3.509, 1.893, 8.621], [6.888, 0.259, 10.738], [8.192, 6.939, 12.569], [6.351, 9.654, 17.85], [0.524, 9.231, 5.497], [6.945, 6.189, 13.57], [6.044, 9.485, 11.354], [9.024, 3.268, 13.55], [8.339, 3.732, 8.443], [10.3, 4.273, 13.388], [3.242, 3.494, 8.63], [4.696, 9.592, 7.187], [5.389, 7.23, 6.417], [7.774, 2.646, 6.068], [4.857, 0.524, 6.485], [4.173, 8.086, 7.094], [6.071, 3.509, 10.068], [3.883, 7.493, 8.588], [3.593, 0.827, 5.502], [7.631, 3.771, 9.907], [5.598, 0.588, 18.141], [9.075, 6.156, 11.298], [1.544, 5.079, 7.455], [6.196, 0.616, 5.587], [8.855, 0.736, 12.5], [3.693, 1.434, 12.835], [9.766, 7.17, 10.217], [0.556, 6.672, 5.729], [9.31, 0.382, 9.875], [10.239, 8.957, 12.036], [10.387, 0.167, 5.855], [2.803, 8.039, 6.234], [2.924, 4.26, 7.225], [8.308, 1.021, 10.965], [10.269, 0.291, 7.465], [5.034, 2.756, 20.418], [8.477, 0.93, 20.86], [6.087, 4.517, 21.902], [3.095, 4.623, 19.242], [1.812, 6.263, 22.878], [5.04, 6.269, 20.444], [9.856, 1.142, 14.866], [1.569, 6.299, 19.194], [6.661, 6.188, 17.246], [0.74, 10.444, 15.5], [1.923, 9.706, 17.114], [8.478, 8.054, 20.892], [9.497, 1.014, 22.656], [7.578, 2.801, 19.28], [10.124, 6.272, 18.146], [6.085, 1.016, 21.909], [8.283, 2.764, 23.003], [3.141, 8.015, 22.84], [6.975, 6.269, 21.283], [3.746, 4.328, 12.903], [4.792, 6.319, 16.39], [1.812, 9.76, 22.882], [4.061, 8.021, 20.979], [6.975, 2.766, 21.284], [1.576, 2.783, 19.188], [8.281, 6.259, 22.999], [7.556, 6.287, 19.209], [2.377, 6.247, 17.371], [8.238, 4.795, 17.105], [0.578, 1.018, 19.665], [9.499, 4.515, 22.644], [10.413, 5.239, 14.681], [6.454, 2.342, 17.457], [3.137, 1.012, 22.83], [0.06, 2.757, 21.94], [3.081, 8.133, 19.004], [6.975, 9.766, 21.287], [8.489, 4.547, 20.903], [2.572, 6.353, 21.032], [8.28, 9.76, 23.009], [0.059, 6.262, 21.943], [0.059, 9.76, 21.952], [6.084, 8.016, 21.91], [0.772, 4.51, 23.716], [4.106, 4.514, 21.023], [4.053, 0.99, 20.948], [3.648, 8.024, 16.919], [9.139, 4.508, 18.937], [2.817, 2.869, 13.965], [0.545, 8.035, 19.691], [9.497, 8.015, 22.652], [9.13, 8.022, 18.933], [3.139, 4.516, 22.828], [8.12, 1.459, 17.163], [2.172, 1.316, 15.367], [2.552, 9.731, 21.023], [10.118, 2.826, 18.313], [2.649, 2.843, 17.505], [3.661, 4.624, 17.249], [5.046, 9.753, 20.484], [0.772, 1.015, 23.725], [9.126, 1.116, 18.858], [9.937, 9.798, 18.173], [5.671, 4.301, 17.642], [0.599, 4.571, 19.717], [1.811, 2.762, 22.876], [0.771, 8.009, 23.724], [7.493, 9.617, 19.073], [1.522, 9.784, 19.146], [2.577, 2.737, 21.014], [1.09, 3.314, 13.256], [3.044, 0.844, 19.074], [9.395, 8.917, 15.057], [6.691, 9.356, 12.867], [5.611, 8.187, 17.878], [5.532, 6.953, 13.661], [7.001, 9.739, 16.307], [2.324, 8.177, 13.922], [9.414, 6.099, 16.048], [1.482, 9.527, 13.939], [8.258, 7.673, 17.084], [8.697, 9.015, 13.158], [3.502, 0.919, 16.975], [2.894, 7.461, 15.066], [7.23, 1.415, 14.357], [5.787, 0.212, 14.84], [5.087, 1.849, 15.966], [4.327, 9.735, 16.029], [5.228, 4.499, 11.556], [8.277, 8.88, 16.096], [3.959, 5.934, 14.209]]}, "structure_after_r2SCAN": {"cell_angstrom": [10.5, 10.5, 29.0], "elements": "O O Si O Si Si Si O O O O Si O O O O O O O Si O Si O Si O Si Si O O Si O Si O O O O O Si O O Si O Si Si O O Si O O O O Si Si O O O Si O Si O O O O O O O O Si O Si Si O O O O O Hf O O Hf Hf Hf O O Hf O O O O O Hf O O Hf Hf Hf Hf O O O O O Hf O Hf O O O Hf O O O O O O O Hf Hf Hf Hf Hf O Hf Hf O O O O O O Hf O O Hf O O O Hf O O Hf O O O O O O O O Be Sc O O Sc Sc O O Sc O O Sc Be Sc", "tags": "1010111001001001011010101001001001000011101110100000010011100111011000101121211111112112222112121211112112212112222211111121211111112111122111111111111111111111111", "positions_angstrom": [[3.53, 1.511, 10.182], [4.858, 1.587, 7.743], [5.066, 6.969, 9.628], [4.294, 5.002, 6.822], [8.522, 1.761, 13.832], [3.35, 0.464, 11.404], [1.09, 9.202, 12.124], [9.667, 4.363, 6.226], [8.791, 8.791, 8.369], [1.805, 10.486, 11.438], [9.619, 6.216, 7.889], [8.195, 3.984, 6.847], [4.437, 6.125, 10.821], [8.882, 0.385, 5.275], [7.023, 5.058, 6.49], [7.917, 5.223, 10.455], [2.601, 3.229, 6.01], [4.3, 9.707, 11.115], [8.205, 2.627, 10.789], [2.325, 1.642, 6.111], [1.939, 7.837, 12.109], [7.65, 1.052, 6.12], [6.293, 4.733, 12.68], [9.894, 7.629, 8.626], [7.415, 6.06, 14.814], [5.708, 5.776, 7.078], [1.197, 8.036, 6.35], [10.094, 5.109, 11.916], [0.794, 8.129, 7.947], [0.125, 5.529, 6.795], [6.066, 8.147, 10.23], [8.999, 10.402, 8.375], [2.305, 1.253, 7.714], [3.171, 4.316, 14.933], [0.942, 1.291, 5.368], [7.701, 0.554, 7.672], [5.988, 5.991, 8.666], [3.509, 1.893, 8.621], [6.733, 0.249, 10.541], [8.096, 6.878, 12.406], [6.278, 9.655, 17.337], [0.524, 9.231, 5.497], [6.779, 6.128, 13.294], [5.889, 9.474, 11.147], [8.936, 3.273, 13.467], [8.339, 3.732, 8.443], [10.304, 4.146, 13.228], [3.242, 3.494, 8.63], [4.696, 9.592, 7.187], [5.389, 7.23, 6.417], [7.774, 2.646, 6.068], [4.857, 0.524, 6.485], [4.173, 8.086, 7.094], [6.009, 3.431, 9.793], [3.883, 7.493, 8.588], [3.593, 0.827, 5.502], [7.555, 3.769, 9.836], [5.54, 0.621, 17.478], [9.033, 6.087, 11.197], [1.544, 5.079, 7.455], [6.196, 0.616, 5.587], [8.439, 0.759, 12.478], [3.836, 1.098, 12.827], [9.76, 7.15, 10.202], [0.556, 6.672, 5.729], [9.218, 0.437, 9.875], [10.03, 9.149, 11.856], [10.387, 0.167, 5.855], [2.803, 8.039, 6.234], [2.924, 4.26, 7.225], [8.117, 1.044, 10.887], [10.269, 0.291, 7.465], [4.953, 2.682, 20.025], [8.39, 0.829, 20.447], [6.008, 4.438, 21.466], [3.019, 4.545, 18.824], [1.733, 6.184, 22.442], [4.971, 6.185, 20.003], [9.685, 1.023, 14.65], [1.487, 6.211, 18.774], [6.577, 6.044, 16.85], [0.467, 10.254, 15.377], [1.941, 9.512, 16.758], [8.399, 8.0, 20.441], [9.418, 0.935, 22.22], [7.55, 2.714, 18.841], [10.028, 6.193, 17.737], [6.006, 0.937, 21.473], [8.204, 2.685, 22.567], [3.063, 7.936, 22.404], [6.896, 6.19, 20.847], [3.584, 3.974, 12.542], [4.725, 6.228, 16.104], [1.734, 9.681, 22.446], [3.994, 7.941, 20.54], [6.897, 2.686, 20.848], [1.493, 2.689, 18.762], [8.202, 6.18, 22.563], [7.473, 6.207, 18.79], [2.287, 6.178, 16.961], [8.166, 4.62, 16.706], [0.501, 0.885, 19.221], [9.42, 4.436, 22.208], [10.486, 5.168, 14.464], [6.453, 2.273, 16.572], [3.059, 0.933, 22.394], [-0.018, 2.678, 21.504], [3.012, 8.006, 18.626], [6.897, 9.687, 20.851], [8.4, 4.476, 20.485], [2.496, 6.266, 20.612], [8.202, 9.681, 22.573], [-0.019, 6.183, 21.507], [-0.02, 9.681, 21.516], [6.006, 7.937, 21.474], [0.694, 4.431, 23.28], [4.029, 4.436, 20.602], [3.989, 0.92, 20.528], [3.575, 7.942, 16.485], [9.048, 4.352, 18.526], [2.799, 2.667, 13.872], [0.44, 7.968, 19.264], [9.419, 7.936, 22.216], [9.044, 7.938, 18.482], [3.061, 4.437, 22.392], [8.105, 1.3, 16.779], [1.902, 1.143, 15.14], [2.498, 9.648, 20.604], [10.067, 2.714, 17.891], [2.551, 2.78, 17.083], [3.589, 4.554, 16.842], [4.988, 9.685, 20.023], [0.693, 0.936, 23.289], [9.029, 1.027, 18.448], [9.921, 9.707, 17.549], [5.61, 4.119, 17.121], [0.517, 4.476, 19.299], [1.732, 2.682, 22.44], [0.692, 7.93, 23.288], [7.433, 9.608, 18.576], [1.491, 9.666, 18.754], [2.495, 2.65, 20.587], [1.035, 3.121, 13.126], [2.985, 0.763, 18.66], [9.287, 8.788, 14.727], [6.42, 9.462, 12.703], [5.479, 8.235, 17.443], [5.46, 7.016, 13.439], [6.897, 9.657, 15.792], [2.124, 8.018, 13.612], [9.329, 5.984, 15.712], [1.295, 9.353, 13.806], [8.129, 7.567, 16.679], [8.48, 9.004, 12.932], [3.368, 0.819, 16.585], [2.878, 7.27, 14.619], [7.026, 1.711, 14.481], [5.431, 0.18, 14.3], [4.666, 1.866, 15.369], [4.204, 9.668, 15.49], [4.967, 4.289, 11.2], [8.134, 8.775, 15.719], [3.893, 5.803, 13.649]]}, "run_times": ["melt and quench of 2 cells with the learned potential PET-MAD, 64 runs (163 atoms): 2,626 to 5,977 s each on 4 vCPUs (AMD EPYC, Intel Xeon).", "r²SCAN relaxation, 128 runs (163 atoms): 97 to 1,027 s each on 16 vCPUs (AMD EPYC, Intel Xeon).", "HSE06 single point, 4 runs (163 atoms): 608 to 987 s each on 16 vCPUs (AMD EPYC, Intel Xeon)."]}